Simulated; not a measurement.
{"formula": "CsAgPaSe4", "space_group": "P2_1/m", "property": "Bader charges", "method": {"name": "r²SCAN+rVV10, with Bader's analysis of the density", "program": "our DFT code", "known_error": "In our tests on over 100 crystals, our DFT code's and VASP's mean charges of an element differed by 0.01 e in the median, and by about 0.3 e at most, in perchlorates, where our DFT code's match a calculation with all the electrons."}, "notes": ["Sites are numbered by element in the order of the structure's list, and are given only where an element's atoms differ by 0.05 e or more.", "A Bader charge is not an oxidation state: in a salt it's usually smaller, and in an alloy it also counts how the atoms share the space.", "Our own script averages the atoms' charges, and gives any maximum of the density on a bond between two like atoms of a non-metal or metalloid to those atoms.", "Electrons between the atoms, as in an electride, count as an atom's unless the density has a maximum there.", "The values leave out spin–orbit coupling.", "The remaining notes are on the crystal's structure and ground state.", "Few compounds of Pa have been made, so a missing competing phase is likelier than usual."], "values": {"mean_charges_e": {"Cs": 0.79, "Ag": 0.2, "Pa": 2.13, "Se": -0.78}, "charges_of_unlike_sites_e": {"Se1": -0.86, "Se2": -0.91, "Se3": -0.68}, "mean_basin_volumes_Å3": {"Cs": 36.5, "Ag": 20.0, "Pa": 19.9, "Se": 30.3}}, "structure": {"cell": {"a": 7.277, "b": 5.8, "c": 9.942, "beta": 109.46}, "sites": [["Cs", "2e", 0.217, 0.25, 0.0466], ["Ag", "2e", 0.7412, 0.25, 0.6907], ["Pa", "2e", 0.2707, 0.25, 0.5571], ["Se", "2e", 0.5135, 0.25, 0.8323], ["Se", "2e", 0.5571, 0.25, 0.4145], ["Se", "4f", 0.0292, 0.5152, 0.6852]], "relaxed_in": "r²SCAN+rVV10", "starting_structure": "a calculated one from the Alexandria database"}, "ground_state": {"method": "r²SCAN+rVV10", "program": "our DFT code", "energy_above_hull_meV_per_atom": 52, "magnetic_order": "none"}, "run_times": {"this_property": ["Our DFT code, r²SCAN+rVV10 single point with Bader charges (14 atoms, 240 k-points): 54 s on 16 vCPUs (Intel Xeon)."]}}